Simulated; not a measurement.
{"formula": "Sr2Pd3Al4Si", "space_group": "P-4m2", "property": "orbital make-up of the electronic states", "method": {"name": "r²SCAN, with Löwdin's projections of the states", "program": "our DFT code", "known_error": "In our tests on 61 crystals, our DFT code and VASP agreed within 0.05 eV on a centre and 1 point on a share nine times in ten, but another choice of orbitals often changes a share by 10 to 60% of itself, and typically moves a centre by 0.1 eV, or by 0.3 for an early metal's d and 0.7 for a metal's p."}, "notes": ["Our DFT code projects the states on free atoms' orbitals, made orthogonal by Löwdin's method, and our own script averages over energy, so counts and shares are approximate.", "A shell's centre is the mean energy of the middle 80% of its filled states, over all its element's atoms, and its marks are the means around their 10% and 90% points. Its count includes its share of the bonds, so a formally empty shell has one too.", "Energies are from the Fermi level, and states are counted down to −12 eV, or −17 for Al 3p and Si 3p. A shell may have gaps between its marks, so its centre is a mean and needn't be a level. Weight in a distant band can pull a mark far out, and the centre too.", "Densities of states are of both spins, and are converged to about 5%, except beside narrow peaks and in dips. Those at the Fermi level are averaged over about 0.1 eV, so beside a steep edge they take in its tail.", "The rest of the states lies in shells that aren't named, such as most elements' outer s, or in no orbital, as between the atoms. Most metals' empty p shells aren't projected on, so their neighbours' counts and shares take in part of that weight.", "The empty d shell of Sr is projected on for the shares, and not for the counts.", "The d shell of Sr is wide enough to take in part of the neighbours' states, so its weight at the Fermi level can be too high."], "structure": {"cell": {"a": 4.344, "c": 10.588}, "sites": [["Sr", "2g", 0, 0.5, 0.246], ["Pd", "1a", 0, 0, 0], ["Pd", "2g", 0, 0.5, 0.6261], ["Al", "1c", 0.5, 0.5, 0.5], ["Al", "1d", 0, 0, 0.5], ["Al", "2g", 0, 0.5, 0.8693], ["Si", "1b", 0.5, 0.5, 0]], "relaxed_in": "r²SCAN", "starting_structure": "a calculated one from the Alexandria database"}, "values": {"filled_shells": {"Pd 4d": {"electrons_per_atom": 9.4, "centre_eV": -3.63, "lower_mark_eV": -4.8, "upper_mark_eV": -2.4}, "Al 3p": {"electrons_per_atom": 2.2, "centre_eV": -2.88, "lower_mark_eV": -6.6, "upper_mark_eV": -0.4}, "Si 3p": {"electrons_per_atom": 3.1, "centre_eV": -3.43, "lower_mark_eV": -6.4, "upper_mark_eV": -0.9}}, "states_at_the_fermi_level_per_eV_per_atom": 0.51, "mean_states_per_eV_per_atom_in_ranges_from_the_fermi_level": {"−1.5 to 0 eV": 0.41, "−0.3 to 0 eV": 0.47, "0 to 0.3 eV": 0.49, "0 to 1.5 eV": 0.4}, "shares_at_the_fermi_level_percent": {"Al 3p": 47, "Sr 4d": 23, "Pd 4d": 13, "Si 3p": 4, "the rest": 15}, "states_at_the_fermi_level_per_eV_per_atom_of_its_element": {"Sr 4d": 0.58, "Pd 4d": 0.21, "Al 3p": 0.59, "Si 3p": 0.19}}, "ground_state": {"method": "r²SCAN", "program": "our DFT code", "energy_above_hull_meV_per_atom": 93, "magnetic_order": "none"}, "notes_on_the_results": {"notes": ["Within 1.5 eV of the Fermi level the density of states, per eV and atom and averaged over about 0.1 eV, is highest (0.51) at −0.05 eV. Within 1.5 eV of the Fermi level it is lowest (0.29) at +1.45 eV."]}, "run_times": {"this_property": ["Our DFT code, r²SCAN single point with density of states, 2 runs (10 atoms, 256 k-points, 1,575-point k-mesh for the density of states): 18 to 20 s each on 16 vCPUs (AMD EPYC).", "Of these, the runs added for the analysis of the shells (methods run: r²SCAN) used 5.3 vCPU-minutes.", "Of these, the runs added for the analysis of the Fermi level (methods run: r²SCAN) used 4.8 vCPU-minutes.", "A calculation may also rest on runs that weren't added for it."]}}